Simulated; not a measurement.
{"formula": "NaLi2IBr2", "space_group": "Cmc2_1", "property": "orbital make-up of the electronic states", "method": {"name": "r²SCAN+rVV10, with Löwdin's projections of the states", "program": "our DFT code", "known_error": "In our tests on 61 crystals, our DFT code and VASP agreed within 0.05 eV on a centre and 1 point on a share nine times in ten, but another choice of orbitals often changes a share by 10 to 60% of itself, and typically moves a centre by 0.1 eV, or by 0.3 for an early metal's d and 0.7 for a metal's p."}, "notes": ["Our DFT code projects the states on free atoms' orbitals, made orthogonal by Löwdin's method, and our own script averages over energy, so counts and shares are approximate.", "A shell's centre is the mean energy of the middle 80% of its filled states, over all its element's atoms, and its marks are the means around their 10% and 90% points. Its count includes its share of the bonds, so a formally empty shell has one too.", "Energies are from the valence-band top, and states are counted down to −17 eV. A shell may have gaps between its marks, so its centre is a mean and needn't be a level. Weight in a distant band can pull a mark far out, and the centre too.", "The shares of the highest filled and the lowest empty state are means over any states that are degenerate with them. Those within 0.3 eV can differ, since a flatter band nearby can outweigh that state.", "These states are calculated without spin–orbit coupling, which would split Br 4p and I 5p.", "The remaining notes are on the crystal's structure and ground state.", "The gap of a halide in r²SCAN+rVV10 is typically 25 to 35% too narrow, by our tests.", "With spin–orbit coupling a gap in r²SCAN+rVV10 is usually too narrow, so it needn't be nearer the real one than the gap without."], "caution": "Some of these results are doubtful; see the notes after them.", "structure": {"cell": {"a": 14.195, "b": 7.478, "c": 6.582}, "sites": [["Na", "4a", 0, 0.2013, 0], ["Li", "8b", 0.1795, 0.3461, 0.4173], ["I", "4a", 0, 0.2147, 0.5135], ["Br", "8b", 0.1855, 0.338, 0.0372]], "relaxed_in": "r²SCAN+rVV10", "starting_structure": "a calculated one from the Alexandria database"}, "values": {"filled_shells": {"I 5p": {"electrons_per_atom": 5.7, "centre_eV": -0.57, "lower_mark_eV": -1.6, "upper_mark_eV": -0.1}, "Br 4p": {"electrons_per_atom": 5.8, "centre_eV": -1.34, "lower_mark_eV": -2.1, "upper_mark_eV": -0.5}}, "shares_within_0.3_eV_of_the_valence_band_top_percent": {"I 5p": 81, "Br 4p": 17, "the rest": 1}, "shares_within_0.3_eV_of_the_conduction_band_bottom_percent": {"Br 4p": 2, "I 5p": 1, "the rest": 97}, "shares_of_the_highest_filled_state_percent": {"I 5p": 63, "Br 4p": 37}, "shares_of_the_lowest_empty_state_percent": {"the rest": 100}}, "ground_state": {"method": "r²SCAN+rVV10", "program": "our DFT code", "energy_above_hull_meV_per_atom": 42, "magnetic_order": "none"}, "notes_on_the_results": {"notes": ["The rest of the states lies in shells that aren't named, such as most elements' outer s, or in no orbital, as between the atoms. At the conduction-band bottom it is so large that the named shells are a poor description. Most metals' empty p shells aren't projected on, so their neighbours' counts and shares take in part of that weight."]}, "run_times": {"this_property": ["Our DFT code, r²SCAN+rVV10 single point with density of states (12 atoms, 4×4×4 k-mesh, 9×9×9 k-mesh for the density of states): 50 s on 16 vCPUs (Intel Xeon)."]}}